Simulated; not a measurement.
{"formula": "Tl2PbMgBr6", "space_group": "P2_1/c", "property": "electric field gradients and quadrupole couplings", "method": {"name": "r²SCAN+rVV10", "program": "dft", "known_error": "In our tests on 74 crystals, 83 quadrupole couplings of various elements lay typically 10% from the measured ones, and within 25% four times in five, though small ones can be far off."}, "notes": ["The gradients are for atoms at rest. Vzz is the tensor's principal value of largest size. A coupling is the size of eQVzz/h, for the isotope's tabulated quadrupole moment Q (Stone, IAEA, INDC(NDS)-0833, 2021). A site's number counts its element's sites in the structure's order.", "Spin–orbit coupling is left out, which can move the gradients at and beside Tl and Pb. In our tests it moved some heavy elements' by next to nothing, and Bi's in Bi₂Se₃ by over half.", "We haven't compared a gradient at Tl and Pb with measurement, so the known error doesn't cover it.", "The remaining notes are on the crystal's structure and ground state.", "Without spin–orbit coupling, the gap in r²SCAN+rVV10 of a halide of Tl or Pb is typically about 10% too narrow.", "With spin–orbit coupling a gap in r²SCAN+rVV10 is usually too narrow, so it needn't be nearer the real one than the gap without."], "caution": "Some of these results are doubtful; see the notes after them.", "structure": {"cell": {"a": 7.294, "b": 7.998, "c": 13.013, "beta": 123.42}, "sites": [["Tl", "4e", 0.2144, 0.0908, 0.7514], ["Pb", "2a", 0, 0, 0], ["Mg", "2d", 0.5, 0, 0.5], ["Br", "4e", 0.146, 0.1716, 0.4537], ["Br", "4e", 0.2877, 0.7063, 0.4505], ["Br", "4e", 0.3722, 0.02, 0.2649]], "relaxed_in": "r²SCAN+rVV10", "starting_structure": "a calculated one from the Alexandria database"}, "values": {"sites": {"Tl": {"Vzz_1e21_V_per_m2": -4.39, "asymmetry": 0.3}, "Pb": {"Vzz_1e21_V_per_m2": 3.29, "asymmetry": 0.96}, "Mg": {"Vzz_1e21_V_per_m2": 0.146, "asymmetry": 0.81, "isotope": "25Mg", "quadrupole_coupling_size_MHz": 0.701, "highest_NQR_line_MHz": 0.191}, "Br1": {"Vzz_1e21_V_per_m2": 15.1, "asymmetry": 0.13, "Vzz_axis": "at 25° to its shortest bond (to Mg)", "isotope": "79Br", "quadrupole_coupling_size_MHz": 113, "highest_NQR_line_MHz": 56.6}, "Br2": {"Vzz_1e21_V_per_m2": 15.1, "asymmetry": 0.09, "Vzz_axis": "at 13° to its shortest bond (to Mg)", "isotope": "79Br", "quadrupole_coupling_size_MHz": 113, "highest_NQR_line_MHz": 56.6}, "Br3": {"Vzz_1e21_V_per_m2": 14.3, "asymmetry": 0.59, "Vzz_axis": "at 17° to its shortest bond (to Mg)", "isotope": "79Br", "quadrupole_coupling_size_MHz": 106, "highest_NQR_line_MHz": 56.2}}}, "ground_state": {"method": "r²SCAN+rVV10", "program": "dft", "energy_above_hull_meV_per_atom": 36, "magnetic_order": "none"}, "notes_on_the_results": {"notes": ["By Löwdin's projections, Br1's p orbital along the axis of Vzz holds 1.77 electrons, and the two across it 1.86 each on average; Br2's p orbital along the axis of Vzz holds 1.77 electrons, and the two across it 1.86 each on average; Br3's p orbital along the axis of Vzz holds 1.77 electrons, and the two across it 1.86 each on average. These counts move charge from anions to cations, so they compare only between sites with like neighbours, and to about 0.03 electron. In our tests an imbalance of under 0.2 electron followed the gradient poorly.", "Where the asymmetry is near 1, Vzz's sign and axis say little."]}, "run_times": {"this_property": ["r²SCAN+rVV10 single point with electric field gradients (20 atoms, 72 k-points): 23 s on 16 vCPUs (Intel Xeon).", "r²SCAN+rVV10 single point (20 atoms, 72 k-points): 25 s on 16 vCPUs (Intel Xeon).", "Together these used 13 vCPU-minutes."]}}